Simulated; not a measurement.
{"formula": "Co2ThPaO8", "space_group": "I-4m2", "property": "relaxed structure and formation energy", "method": {"name": "r²SCAN+U (U = 2.3 eV on Co)", "program": "dft", "known_error": "On oxides and halides with a U in our tests, it missed measured formation enthalpies by 0.03 eV per atom and volumes by 1% on average."}, "notes": ["A learned potential took the relaxation's first steps, and DFT finished it. No distortion of lower symmetry was looked for, except any that an order of spins or orbitals brings, so the crystal may be unstable against one.", "The values with spin–orbit coupling rest on a further run, with no atom moved and the spins started along c. All the others leave it out. With Pa to Cm we haven't tested the coupling's effect on the formation energy against measurement, and it can differ much between functionals and between programs.", "The hull is built from a list of measured and predicted phases of these elements, in the same method. Most of those were relaxed by a learned potential and then loosely by DFT, which in a few left the potential's cell as it was.", "The energies of the metals with a U, and of O₂, F₂ and Cl₂, each have a shift that is fitted to measured formation enthalpies.", "A label such as Co1 counts that element's sites, in the structure's order.", "Our list of phases has no other structure of this formula, so none was compared.", "Few compounds of Pa have been made, so a missing competing phase is likelier than usual.", "Thorium and protactinium have no stable isotopes, so this crystal is radioactive.", "Its gap is called direct or indirect in the zone of the magnetic cell, which is twice as large as the crystal's primitive cell and folds its bands.", "In our tests on oxides, the gap in r²SCAN with a U missed measured ones by 0.5 eV on average, and was about as often too wide as too narrow.", "r²SCAN+U can choose the wrong magnetic order, or give one to a crystal that really has none."], "caution": "Some of these results are doubtful; see the notes after them.", "structure": {"cell": {"a": 7.118, "c": 6.592}, "sites": [["Co", "2a", 0, 0, 0], ["Co", "2c", 0, 0.5, 0.25], ["Th", "2b", 0, 0, 0.5], ["Pa", "2d", 0, 0.5, 0.75], ["O", "8i", 0.1942, 0, 0.1891], ["O", "8i", 0.3211, 0, 0.5622]], "relaxed_in": "r²SCAN+U (U = 2.3 eV on Co)", "before_relaxation": {"source": "a calculated one from the Alexandria database", "space_group": "I-4m2", "cell": {"a": 7.158, "c": 6.619}, "sites": [["Co", "2a", 0, 0, 0], ["Co", "2c", 0, 0.5, 0.25], ["Th", "2b", 0, 0, 0.5], ["Pa", "2d", 0, 0.5, 0.75], ["O", "8i", 0.1945, 0, 0.1888], ["O", "8i", 0.3205, 0, 0.5624]]}}, "values": {"formation_energy_eV_per_atom": -2.58, "energy_above_hull_meV_per_atom": 156, "band_gap_eV": 0.97, "gap_is_direct": false, "least_direct_gap_eV": 1.11, "density_g_per_cm3": 7.05, "volume_Å3_per_atom": 13.92, "magnetic_order": "antiferromagnetic", "kind_of_order_is_decided_in_this_method": false, "net_moment_μB_per_formula_unit": 0.0, "formation_energy_with_spin_orbit_eV_per_atom": -2.59, "band_gap_with_spin_orbit_eV": 0.96, "dimensions_of_bonding": 3, "is_polar": false, "nearest_neighbours_Å": {"Co–O": 1.78, "Pa–O": 2.21, "Th–O": 2.32}, "neighbours": {"Co1": "4 O at 1.86 Å [CoO₄ tetrahedron, angles 96 to 117°]", "Co2": "4 O at 1.78 Å [CoO₄ tetrahedron, angles 92 to 119°]", "Th": "8 O (4 at 2.32 and 4 at 2.47 Å)", "Pa": "8 O (4 at 2.21 and 4 at 2.42 Å)", "O1": "1 Co at 1.86 Å, 1 Pa at 2.21 Å and 1 Th at 2.47 Å", "O2": "1 Co at 1.78 Å, 1 Th at 2.32 Å and 1 Pa at 2.42 Å"}, "shortest_distances_of_other_pairs_Å": {"Co–Th": 3.3, "Co–Pa": 3.3, "Co–Co": 3.92, "Th–Pa": 3.92}, "lowest_mixture_of_other_formulas": [{"formula": "Co3O4", "space_group": "Fd-3m", "share_of_atoms": 0.389, "formation_energy_eV_per_atom": -1.309, "structure_is_from": "the Materials Project"}, {"formula": "Pa2O5", "space_group": "R-3m", "share_of_atoms": 0.292, "formation_energy_eV_per_atom": -3.954, "structure_is_from": "our own calculations"}, {"formula": "ThO2", "space_group": "Fm-3m", "share_of_atoms": 0.25, "formation_energy_eV_per_atom": -4.293, "structure_is_from": "the Materials Project"}, {"formula": "O2", "share_of_atoms": 0.069}], "energy_above_that_mixture_meV_per_atom": 156}, "notes_on_the_results": {"notes": ["Through its 4 O, Co1 shares edges with 2 Th, and corners with 4 Pa. Through its 4 O, Co2 shares edges with 2 Pa, and corners with 4 Th. Through its 8 O, Th shares edges with 2 Co and 4 Pa, and corners with 4 Co. Through its 8 O, Pa shares edges with 2 Co and 4 Th, and corners with 4 Co.", "The formation energy is relative to Co's fitted energy, fcc Th, tetragonal Pa and O₂'s fitted energy.", "The magnetic order is undecided, since the states that were compared may fill their orbitals differently.", "Occupations of the d shells' natural orbitals, out of 1 for each spin, with U = 2.3 eV on Co: Co1, majority 1.00 × 2, 0.99 × 3 and minority 0.99, 0.30 × 2, 0.21, 0.16; Co2, majority 1.00, 0.99 × 4 and minority 0.43, 0.42, 0.38, 0.37, 0.27.", "The electrons with a U may settle in several states, and this is the lowest that a search found in this cell."]}, "run_times": {"relaxation_and_ground_state": ["The learned potential PET-OMat, first guess at the structure, which DFT may not use (12 atoms): 12 s on 4 vCPUs (Intel Xeon).", "r²SCAN+U single point, 13 runs: from 17 s (12 atoms, 5×5×5 k-mesh, light settings) to 1.9 min (24 atoms, 48 k-points, spin-polarised, light settings) on 4 vCPUs (Intel Xeon), summing to 11 min.", "r²SCAN+U single point, 5 runs (spin-polarised): from 17 s (24 atoms, 64 k-points, light settings) to 2.3 min (48 atoms, 32 k-points, light settings) on 16 vCPUs, summing to 5.0 min.", "r²SCAN+U search for the lowest filling of the orbitals, 2 runs (spin-polarised, light settings): 38 s (24 atoms, 9 k-points) and 2.5 min (12 atoms, 3×3×3 k-mesh) on 4 vCPUs (Intel Xeon).", "r²SCAN+U relaxation, 3 runs (spin-polarised): from 34 s (12 atoms, 5×5×5 k-mesh, 6 steps) to 6.4 min (24 atoms, 63 k-points, 6 steps) on 16 vCPUs, summing to 7.6 min.", "r²SCAN+U single point with band energies, 3 runs (24 atoms, spin-polarised): from 57 s (32 k-points, bands at 11 k-points) to 2.2 min (108 k-points, bands at 126 k-points) on 16 vCPUs (Intel Xeon), summing to 4.8 min.", "r²SCAN+U+SOC single point with band energies (24 atoms, 32 k-points, bands at 11 k-points): 4.1 min on 16 vCPUs (Intel Xeon).", "Together these used 6.6 vCPU-hours."]}}